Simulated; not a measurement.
{"formula": "SiSe2", "space_group": "Ibam", "property": "dielectric response", "method": {"name": "r²SCAN perturbation theory for the field, and r²SCAN+rVV10 finite displacements for the vibrations, at 0 K", "program": "dft", "known_error": "In our tests against measurements, in r²SCAN, electronic permittivities of main-group and closed-shell compounds were typically 4% too high (65 crystals), and static ones under 20 were 4% off (85, mostly measured at room temperature)."}, "notes": ["The indices and the reflectance, at normal incidence, hold well below the gap and above the vibrations, and the polarisability is by Clausius and Mossotti's relation. A single permittivity is a mean over directions, and the single index and the reflectance follow from the mean electronic permittivity. The principal indices are listed lowest first, and the birefringence is their spread.", "Tensors have x along a and y in the plane of a and b, and a Born tensor is that of the atom at its site's listed position, with a row for each direction of the field.", "The listed frequencies are harmonic, at Γ and transverse, with each degenerate set given once. Stability away from Γ wasn't calculated.", "The remaining notes are on the crystal's structure and ground state.", "A real form can lie above another if it is made at high pressure or temperature. DFT can also misrank two forms, as r²SCAN puts rutile above anatase, and hcp Co above bcc.", "The gap in r²SCAN+rVV10 is typically 20 to 30% too narrow, by our tests."], "caution": "The crystal's structure or ground state is in some doubt; see the notes after the results.", "values": {"static_permittivity": 6.05, "electronic_permittivity": 4.82, "ionic_permittivity": 1.23, "refractive_index": 2.2, "principal_refractive_indices": [2.007, 2.088, 2.464], "birefringence": 0.457, "reflectance_below_the_gap": 0.14, "electronic_polarisability_Å3_per_formula_unit": 11.2, "static_permittivity_tensor": [[4.29, 0, 0], [0, 4.63, 0], [0, 0, 9.23]], "electronic_permittivity_tensor": [[4.03, 0, 0], [0, 4.36, 0], [0, 0, 6.07]], "born_charges_e": [{"site": "Si", "mean": 2.33, "tensor": [[1.35, 0, 0], [0, 1.38, 0], [0, 0, 4.27]]}, {"site": "Se", "mean": -1.17, "tensor": [[-0.67, -0.26, 0], [-0.38, -0.69, 0], [0, 0, -2.14]]}], "infrared_active_frequencies_cm-1": [107, 118, 377, 448, 463], "permittivity_that_each_adds": [0.02, 0.01, 1.05, 0.08, 0.07], "other_optical_frequencies_cm-1": [52, 84, 114, 120, 202, 206, 244, 340, 351, 505], "highest_polar_longitudinal_frequency_cm-1": 475}, "measured": ["Measured: highest zone-centre phonon 515 cm⁻¹ (bulk chain structure of edge-sharing tetrahedra, Raman)."], "structure": {"cell": {"a": 5.998, "b": 9.571, "c": 5.849}, "sites": [["Si", "4a", 0, 0, 0.25], ["Se", "8j", 0.2146, 0.1244, 0]], "relaxed_in": "r²SCAN+rVV10", "starting_structure": "a measured one from the Crystallography Open Database"}, "ground_state": {"method": "r²SCAN+rVV10", "program": "dft", "energy_above_hull_meV_per_atom": 15, "magnetic_order": "none"}, "notes_on_the_results": {"notes": ["Of the 1.23 that the ions add to the mean permittivity, 1.05 comes from the vibration at 377 cm⁻¹ (kinetic energy 85% Si and 15% Se). The polar vibrations' mean frequency, weighted by what each adds and taken over inverse squares, is 384 cm⁻¹. That leaves out those under 377 cm⁻¹, which together add only 0.03.", "The lowest optical vibration's kinetic energy is 100% Se, and the highest one's 90% Si and 10% Se.", "The structure's symmetry forbids piezoelectricity.", "The remaining notes are on the crystal's structure and ground state.", "The crystal lies 15 meV per atom above another structure of this formula, one built by analogy with a form of SiS₂, in space group P2_1/c, whose strongest bonds, judged by their lengths, form layers."]}, "run_times": {"this_property": ["r²SCAN+rVV10 finite-difference Γ-point phonons with their ground state (6 atoms, 5×5×5 k-mesh): 93 s on 16 vCPUs (Intel Xeon).", "r²SCAN DFPT permittivity and Born charges with their ground state (6 atoms, 5×5×5 k-mesh, 6×6×6 k-mesh for the field's response in a reduced basis): 2.1 min on 16 vCPUs (Intel Xeon).", "Together these used 59 vCPU-minutes."]}}